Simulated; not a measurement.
{"series": "recombinative desorption, as the crystal changes (reaction: H* + H* → H₂(g); face: (001)-2×4 with mixed dimers; cover of the other sites: none; site: the two atoms of one dimer)", "what_changes": "the crystal", "about": "These values are gathered from the members' own records, and the series may have further members that aren't given here. A pair of members is compared in the methods that have both. The methods disagree on it if two put it in opposite orders, each by more than any stated margin, and it's otherwise too close to tell if one is within that margin. Signs are counted likewise. A percentage is null where the mean size is within the margin. Agreement between methods doesn't show that they're right.", "quantities": [{"quantity": "the barrier from the lowest earlier minimum on the surface to the saddle, in eV", "methods_and_checks": ["Plane-wave PAW DFT on slabs in the DFT code, with no zero-point terms. A learned potential proposed the structures, r²SCAN+rVV10 converged them, and any other method is a single point on those. This sort of step missed our check against measurements. Against 6 measured barriers to the desorption of H₂ from Si, Ge and diamond, and of HCl and HBr from Ge, with zero-point terms added and the lowest of our mechanisms for each, r²SCAN+rVV10 was off by 0.33 eV on average (15% of their mean size), and too high in 4. On the same structures the error was 0.34 eV (15%) in HSE06-D3(BJ), 0.43 eV (19%) in rev-vdW-DF2, 0.49 eV (21%) in RPBE. Of 8 differences over 0.3 eV between those cases, r²SCAN+rVV10 had the right sign in 8, and was off by 0.63 eV (39%) on average. Most of the references rest on desorption peaks with an assumed prefactor, and are uncertain by about 15%. The largest misses, on diamond, are each for one mechanism. RPBE has no dispersion term, so can put a state that dispersion binds, as it does a large adsorbed molecule, far too high. The methods' agreement is therefore also counted without it."], "members": [{"member": "GaP, at the two atoms of one dimer (Ga–H and P–H)", "note": "Its own record lists a doubt.", "r²SCAN+rVV10": 1.38, "HSE06-D3(BJ)": 1.44, "rev-vdW-DF2": 1.33, "RPBE": 1.35, "ωB97M-V": 1.66}, {"member": "InP, at the two atoms of one dimer (In–H and P–H)", "r²SCAN+rVV10": 1.34, "HSE06-D3(BJ)": 1.42, "rev-vdW-DF2": 1.29, "RPBE": 1.32, "ωB97M-V": 1.67}], "agreement": {"margin": 0.03, "all methods but RPBE": {"on_each_member's_sign": {"agree": 2, "disagree": 0}, "on_each_pair's_order": {"agree": 0, "disagree": 0, "too_close_to_tell": 1}}, "all methods": {"on_each_member's_sign": {"agree": 2, "disagree": 0}, "on_each_pair's_order": {"agree": 0, "disagree": 0, "too_close_to_tell": 1}}, "HSE06-D3(BJ) against r²SCAN+rVV10": {"on_each_member's_sign": {"agree": 2, "disagree": 0}, "on_each_pair's_order": {"agree": 0, "disagree": 0, "too_close_to_tell": 1}, "mean_difference": 0.07, "mean_absolute_difference_as_percent_of_the_mean_size": 5.1, "mean_absolute_difference_in_changes_between_members_as_percent_of_their_mean_size": 50.0}, "rev-vdW-DF2 against r²SCAN+rVV10": {"on_each_member's_sign": {"agree": 2, "disagree": 0}, "on_each_pair's_order": {"agree": 1, "disagree": 0}, "mean_difference": -0.05, "mean_absolute_difference_as_percent_of_the_mean_size": 3.7, "mean_absolute_difference_in_changes_between_members_as_percent_of_their_mean_size": 0.0}, "ωB97M-V against r²SCAN+rVV10": {"on_each_member's_sign": {"agree": 2, "disagree": 0}, "on_each_pair's_order": {"agree": 0, "disagree": 0, "too_close_to_tell": 1}, "mean_difference": 0.305, "mean_absolute_difference_as_percent_of_the_mean_size": 22.4, "mean_absolute_difference_in_changes_between_members_as_percent_of_their_mean_size": 125.0}, "RPBE against r²SCAN+rVV10": {"on_each_member's_sign": {"agree": 2, "disagree": 0}, "on_each_pair's_order": {"agree": 0, "disagree": 0, "too_close_to_tell": 1}, "mean_difference": -0.025, "mean_absolute_difference_as_percent_of_the_mean_size": 1.8, "mean_absolute_difference_in_changes_between_members_as_percent_of_their_mean_size": 25.0}}}, {"quantity": "the largest rise on the whole way from the reactants to the products, any desorption included, in eV", "methods_and_checks": ["Plane-wave PAW DFT on slabs in the DFT code, with no zero-point terms. A learned potential proposed the structures, r²SCAN+rVV10 converged them, and any other method is a single point on those. This sort of step missed our check against measurements. Against 6 measured barriers to the desorption of H₂ from Si, Ge and diamond, and of HCl and HBr from Ge, with zero-point terms added and the lowest of our mechanisms for each, r²SCAN+rVV10 was off by 0.33 eV on average (15% of their mean size), and too high in 4. On the same structures the error was 0.34 eV (15%) in HSE06-D3(BJ), 0.43 eV (19%) in rev-vdW-DF2, 0.49 eV (21%) in RPBE. Of 8 differences over 0.3 eV between those cases, r²SCAN+rVV10 had the right sign in 8, and was off by 0.63 eV (39%) on average. Most of the references rest on desorption peaks with an assumed prefactor, and are uncertain by about 15%. The largest misses, on diamond, are each for one mechanism. RPBE has no dispersion term, so can put a state that dispersion binds, as it does a large adsorbed molecule, far too high. The methods' agreement is therefore also counted without it."], "members": [{"member": "GaP, at the two atoms of one dimer (Ga–H and P–H)", "note": "Its own record lists a doubt.", "r²SCAN+rVV10": 1.38, "HSE06-D3(BJ)": 1.44, "rev-vdW-DF2": 1.33, "RPBE": 1.35, "ωB97M-V": 1.66}, {"member": "InP, at the two atoms of one dimer (In–H and P–H)", "r²SCAN+rVV10": 1.34, "HSE06-D3(BJ)": 1.42, "rev-vdW-DF2": 1.29, "RPBE": 1.32, "ωB97M-V": 1.67}], "agreement": {"margin": 0.03, "all methods but RPBE": {"on_each_member's_sign": {"agree": 2, "disagree": 0}, "on_each_pair's_order": {"agree": 0, "disagree": 0, "too_close_to_tell": 1}}, "all methods": {"on_each_member's_sign": {"agree": 2, "disagree": 0}, "on_each_pair's_order": {"agree": 0, "disagree": 0, "too_close_to_tell": 1}}, "HSE06-D3(BJ) against r²SCAN+rVV10": {"on_each_member's_sign": {"agree": 2, "disagree": 0}, "on_each_pair's_order": {"agree": 0, "disagree": 0, "too_close_to_tell": 1}, "mean_difference": 0.07, "mean_absolute_difference_as_percent_of_the_mean_size": 5.1, "mean_absolute_difference_in_changes_between_members_as_percent_of_their_mean_size": 50.0}, "rev-vdW-DF2 against r²SCAN+rVV10": {"on_each_member's_sign": {"agree": 2, "disagree": 0}, "on_each_pair's_order": {"agree": 1, "disagree": 0}, "mean_difference": -0.05, "mean_absolute_difference_as_percent_of_the_mean_size": 3.7, "mean_absolute_difference_in_changes_between_members_as_percent_of_their_mean_size": 0.0}, "ωB97M-V against r²SCAN+rVV10": {"on_each_member's_sign": {"agree": 2, "disagree": 0}, "on_each_pair's_order": {"agree": 0, "disagree": 0, "too_close_to_tell": 1}, "mean_difference": 0.305, "mean_absolute_difference_as_percent_of_the_mean_size": 22.4, "mean_absolute_difference_in_changes_between_members_as_percent_of_their_mean_size": 125.0}, "RPBE against r²SCAN+rVV10": {"on_each_member's_sign": {"agree": 2, "disagree": 0}, "on_each_pair's_order": {"agree": 0, "disagree": 0, "too_close_to_tell": 1}, "mean_difference": -0.025, "mean_absolute_difference_as_percent_of_the_mean_size": 1.8, "mean_absolute_difference_in_changes_between_members_as_percent_of_their_mean_size": 25.0}}}, {"quantity": "the reaction energy, in eV", "methods_and_checks": ["Plane-wave PAW DFT on slabs in the DFT code, with no zero-point terms. A learned potential proposed the structures, r²SCAN+rVV10 converged them, and any other method is a single point on those. This sort of step missed our check against measurements. Against 6 measured barriers to the desorption of H₂ from Si, Ge and diamond, and of HCl and HBr from Ge, with zero-point terms added and the lowest of our mechanisms for each, r²SCAN+rVV10 was off by 0.33 eV on average (15% of their mean size), and too high in 4. On the same structures the error was 0.34 eV (15%) in HSE06-D3(BJ), 0.43 eV (19%) in rev-vdW-DF2, 0.49 eV (21%) in RPBE. Of 8 differences over 0.3 eV between those cases, r²SCAN+rVV10 had the right sign in 8, and was off by 0.63 eV (39%) on average. Most of the references rest on desorption peaks with an assumed prefactor, and are uncertain by about 15%. The largest misses, on diamond, are each for one mechanism. RPBE has no dispersion term, so can put a state that dispersion binds, as it does a large adsorbed molecule, far too high. The methods' agreement is therefore also counted without it."], "members": [{"member": "GaP, at the two atoms of one dimer (Ga–H and P–H)", "note": "Its own record lists a doubt.", "r²SCAN+rVV10": 0.58, "HSE06-D3(BJ)": 0.61, "rev-vdW-DF2": 0.4, "RPBE": 0.28, "ωB97M-V": 0.62}, {"member": "InP, at the two atoms of one dimer (In–H and P–H)", "r²SCAN+rVV10": 0.35, "HSE06-D3(BJ)": 0.41, "rev-vdW-DF2": 0.2, "RPBE": 0.1, "ωB97M-V": 0.46}], "agreement": {"margin": 0.03, "all methods but RPBE": {"on_each_member's_sign": {"agree": 2, "disagree": 0}, "on_each_pair's_order": {"agree": 1, "disagree": 0}}, "all methods": {"on_each_member's_sign": {"agree": 2, "disagree": 0}, "on_each_pair's_order": {"agree": 1, "disagree": 0}}, "HSE06-D3(BJ) against r²SCAN+rVV10": {"on_each_member's_sign": {"agree": 2, "disagree": 0}, "on_each_pair's_order": {"agree": 1, "disagree": 0}, "mean_difference": 0.045, "mean_absolute_difference_as_percent_of_the_mean_size": 9.7, "mean_absolute_difference_in_changes_between_members_as_percent_of_their_mean_size": 13.0}, "rev-vdW-DF2 against r²SCAN+rVV10": {"on_each_member's_sign": {"agree": 2, "disagree": 0}, "on_each_pair's_order": {"agree": 1, "disagree": 0}, "mean_difference": -0.165, "mean_absolute_difference_as_percent_of_the_mean_size": 35.5, "mean_absolute_difference_in_changes_between_members_as_percent_of_their_mean_size": 13.0}, "ωB97M-V against r²SCAN+rVV10": {"on_each_member's_sign": {"agree": 2, "disagree": 0}, "on_each_pair's_order": {"agree": 1, "disagree": 0}, "mean_difference": 0.075, "mean_absolute_difference_as_percent_of_the_mean_size": 16.1, "mean_absolute_difference_in_changes_between_members_as_percent_of_their_mean_size": 30.4}, "RPBE against r²SCAN+rVV10": {"on_each_member's_sign": {"agree": 2, "disagree": 0}, "on_each_pair's_order": {"agree": 1, "disagree": 0}, "mean_difference": -0.275, "mean_absolute_difference_as_percent_of_the_mean_size": 59.1, "mean_absolute_difference_in_changes_between_members_as_percent_of_their_mean_size": 21.7}}}]}